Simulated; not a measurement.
{"material": "amorphous Al₀.₇Zr₀.₃O₁.₆₅ on 4H-SiC", "family": "amorphous insulators on GaN and silicon carbide", "design": {"channel": "4H-SiC", "host": "Al", "guest": "Zr", "share": 0.3, "nitrogen": 0}, "what": "one periodic stack of amorphous Al₀.₇Zr₀.₃O₁.₆₅ and 4H-SiC(0001), with two interfaces", "formula": "Al28Zr12C120H24O78Si120", "method": "Quenched from the melt with the learned potential PET-MAD, and partly relaxed in r²SCAN with the channel's inner planes held. The barriers use this stack's line-up, HSE06 edges for the channel, and dielectric-dependent PBE0 edges for the vibrating glass. The channel is two mirrored halves, whose backs are capped with hydrogen and face each other across a gap.", "check_against_measurements": {"summary": "Barriers for holes were compared with 18 photoemission values from three groups, mostly of simple oxides on GaN. A change of insulator within one group's values was 0.63 eV off, against 1.03 eV for predicting no change, but among the metal oxides alone it was hardly better than predicting no change. Barriers for electrons failed the same check (1.6 eV off, no better than no change), and oxynitrides, the interface's own dipole and the other properties are unchecked.", "properties": {"barrier for holes": {"bar": "missed, with an error in a change of 0.63 eV, where 0.5 was allowed and predicting no change gives 1.03", "least_change_taken_as_resolved": "0.65 eV"}}, "failed": {"barrier for electrons": "an error in a change of 1.63 eV, against a bar of 0.50 and 1.60 for predicting no change"}}, "known_limit": "Against 12 measured cases on GaN and SiC, ten of this method's conduction edges were within about 0.8 eV, as often high as low. MgO's was about 3 eV too low, and that of an oxide of Al and Ti 1.5 eV too high. So a change in the barrier for electrons between insulators was no better than predicting none.", "caveats": ["By our own rule, a cell is partly crystallised if its cations' strongest Bragg peak is over half a perfect crystal's. Glassy ones have 0.15 to 0.4 of it, and some lie between.", "The hybrid's gaps of these glasses can miss those of real films by about 2 eV either way. Silica's is 9.9 eV against a measured 8.9 (Afanas'ev and Stesmans, 2000), and MgO's barriers on GaN are 2.3 eV for holes and 0.1 for electrons, against a measured 1.2 and 2.8 (Supardan and colleagues, 2019)."], "against_photoemission": "This very pair wasn't compared. In the check's Al₂O₃ on 4H-SiC, the insulator's conduction edge over the channel's valence edge is 0.82 eV below one group's measured value, and the barrier for holes is 0.71 eV above one group's measured value. This design may miss by another amount.", "quench_ps": 13.8, "partly_crystallised": false, "strongest_bragg_peak_of_the_cations": 0.326, "barriers_ev": {"electrons": 1.318, "holes": 2.414}, "r2scan_gap_at_one_k_point_ev": 3.095, "largest_force_left_ev_angstrom": 0.684, "structure_from_learned_potential": {"lattice_angstrom": [[9.228, 5.328, 0.0], [-9.228, 5.328, 0.0], [0.0, 0.0, 44.63]], "sites_fractional": [["Si", 0.998, 0.5001, 0.6137], ["Si", 0.1642, 0.8366, 0.6147], ["Si", 0.0022, 0.0077, 0.6157], ["Si", 0.1649, 0.3351, 0.6138], ["Si", 0.3299, 0.6645, 0.6127], ["Si", 0.3318, 0.1714, 0.6141], ["Si", 0.5032, 0.502, 0.614], ["Si", 0.6648, 0.837, 0.6139], ["Si", 0.4901, 0.9981, 0.6128], ["Si", 0.6689, 0.34, 0.6156], ["Si", 0.8364, 0.6703, 0.6156], ["Si", 0.8268, 0.1672, 0.6151], ["C", 0.1647, 0.6687, 0.6], ["C", 0.3283, 0.0019, 0.5998], ["C", 0.1659, 0.1705, 0.5993], ["C", 0.3343, 0.5, 0.5998], ["C", 0.4969, 0.8334, 0.5994], ["C", 0.5021, 0.336, 0.6005], ["C", 0.6691, 0.671, 0.6009], ["C", 0.8322, 0.003, 0.6011], ["C", 0.6615, 0.1684, 0.6009], ["C", 0.8335, 0.5034, 0.6001], ["C", 0.9989, 0.8374, 0.6012], ["C", 0.9961, 0.3323, 0.6004], ["Si", 0.1661, 0.6672, 0.5577], ["Si", 0.3321, 0.0002, 0.5575], ["Si", 0.1663, 0.1672, 0.5576], ["Si", 0.3336, 0.4995, 0.5575], ["Si", 0.4995, 0.8332, 0.5573], ["Si", 0.5006, 0.3337, 0.5579], ["Si", 0.6675, 0.6676, 0.558], ["Si", 0.8335, 0.0008, 0.5582], ["Si", 0.6658, 0.1674, 0.558], ["Si", 0.8332, 0.5006, 0.5579], ["Si", 0.9997, 0.834, 0.5583], ["Si", 0.9989, 0.3325, 0.5578], ["C", 0.1667, 0.5, 0.5436], ["C", 0.3333, 0.8333, 0.5436], ["C", 0.1667, 1.0, 0.5436], ["C", 0.3333, 0.3333, 0.5436], ["C", 0.5, 0.6667, 0.5436], ["C", 0.5, 0.1667, 0.5436], ["C", 0.6667, 0.5, 0.5436], ["C", 0.8333, 0.8333, 0.5436], ["C", 0.6667, 1.0, 0.5436], ["C", 0.8333, 0.3333, 0.5436], ["C", 0.0, 0.6667, 0.5436], ["C", 0.0, 0.1667, 0.5436], ["Si", 0.1667, 0.5, 0.5012], ["Si", 0.3333, 0.8333, 0.5012], ["Si", 0.1667, 1.0, 0.5012], ["Si", 0.3333, 0.3333, 0.5012], ["Si", 0.5, 0.6667, 0.5012], ["Si", 0.5, 0.1667, 0.5012], ["Si", 0.6667, 0.5, 0.5012], ["Si", 0.8333, 0.8333, 0.5012], ["Si", 0.6667, 1.0, 0.5012], ["Si", 0.8333, 0.3333, 0.5012], ["Si", 0.0, 0.6667, 0.5012], ["Si", 0.0, 0.1667, 0.5012], ["C", 0.1667, 0.6667, 0.4871], ["C", 0.3333, 0.0, 0.4871], ["C", 0.1667, 0.1667, 0.4871], ["C", 0.3333, 0.5, 0.4871], ["C", 0.5, 0.8333, 0.4871], ["C", 0.5, 0.3333, 0.4871], ["C", 0.6667, 0.6667, 0.4871], ["C", 0.8333, 0.0, 0.4871], ["C", 0.6667, 0.1667, 0.4871], ["C", 0.8333, 0.5, 0.4871], ["C", 0.0, 0.8333, 0.4871], ["C", 0.0, 0.3333, 0.4871], ["Si", 0.1667, 0.6667, 0.4448], ["Si", 0.3333, 0.0, 0.4448], ["Si", 0.1667, 0.1667, 0.4448], ["Si", 0.3333, 0.5, 0.4448], ["Si", 0.5, 0.8333, 0.4448], ["Si", 0.5, 0.3333, 0.4448], ["Si", 0.6667, 0.6667, 0.4448], ["Si", 0.8333, 0.0, 0.4448], ["Si", 0.6667, 0.1667, 0.4448], ["Si", 0.8333, 0.5, 0.4448], ["Si", 0.0, 0.8333, 0.4448], ["Si", 0.0, 0.3333, 0.4448], ["C", 1.0, 0.5, 0.4308], ["C", 0.1667, 0.8333, 0.4308], ["C", 0.0, 0.0, 0.4308], ["C", 0.1667, 0.3333, 0.4308], ["C", 0.3333, 0.6667, 0.4308], ["C", 0.3333, 0.1667, 0.4308], ["C", 0.5, 0.5, 0.4308], ["C", 0.6667, 0.8333, 0.4308], ["C", 0.5, 1.0, 0.4308], ["C", 0.6667, 0.3333, 0.4308], ["C", 0.8333, 0.6667, 0.4308], ["C", 0.8333, 0.1667, 0.4308], ["Si", 1.0, 0.5, 0.3884], ["Si", 0.1667, 0.8333, 0.3884], ["Si", 0.0, 0.0, 0.3884], ["Si", 0.1667, 0.3333, 0.3884], ["Si", 0.3333, 0.6667, 0.3884], ["Si", 0.3333, 0.1667, 0.3884], ["Si", 0.5, 0.5, 0.3884], ["Si", 0.6667, 0.8333, 0.3884], ["Si", 0.5, 1.0, 0.3884], ["Si", 0.6667, 0.3333, 0.3884], ["Si", 0.8333, 0.6667, 0.3884], ["Si", 0.8333, 0.1667, 0.3884], ["C", 0.1667, 0.6667, 0.3742], ["C", 0.3333, 0.0, 0.3742], ["C", 0.1667, 0.1667, 0.3742], ["C", 0.3333, 0.5, 0.3742], ["C", 0.5, 0.8333, 0.3742], ["C", 0.5, 0.3333, 0.3742], ["C", 0.6667, 0.6667, 0.3742], ["C", 0.8333, 0.0, 0.3742], ["C", 0.6667, 0.1667, 0.3742], ["C", 0.8333, 0.5, 0.3742], ["C", 0.0, 0.8333, 0.3742], ["C", 0.0, 0.3333, 0.3742], ["H", 0.1667, 0.6667, 0.3503], ["H", 0.3333, 0.0, 0.3503], ["H", 0.1667, 0.1667, 0.3503], ["H", 0.3333, 0.5, 0.3503], ["H", 0.5, 0.8333, 0.3503], ["H", 0.5, 0.3333, 0.3503], ["H", 0.6667, 0.6667, 0.3503], ["H", 0.8333, 0.0, 0.3503], ["H", 0.6667, 0.1667, 0.3503], ["H", 0.8333, 0.5, 0.3503], ["H", 0.0, 0.8333, 0.3503], ["H", 0.0, 0.3333, 0.3503], ["Si", 0.0021, 0.5013, 0.9993], ["Si", 0.1698, 0.8414, 0.9998], ["Si", 0.0001, 0.9979, 0.0016], ["Si", 0.164, 0.3368, 0.9993], ["Si", 0.3354, 0.672, 0.9999], ["Si", 0.3404, 0.1759, 0.9988], ["Si", 0.504, 0.5086, 0.0003], ["Si", 0.668, 0.8377, 0.9998], ["Si", 0.5002, 0.0042, 0.9992], ["Si", 0.6727, 0.3434, 0.9987], ["Si", 0.8392, 0.6705, 0.9995], ["Si", 0.835, 0.1687, 0.9998], ["C", 0.1676, 0.6713, 0.0128], ["C", 0.3353, 0.0068, 0.0139], ["C", 0.1688, 0.1704, 0.0126], ["C", 0.3331, 0.5019, 0.0135], ["C", 0.5018, 0.8385, 0.0143], ["C", 0.5045, 0.3407, 0.0133], ["C", 0.6717, 0.6716, 0.0138], ["C", 0.8351, 0.0023, 0.0144], ["C", 0.6687, 0.1723, 0.0124], ["C", 0.8379, 0.5046, 0.014], ["C", 0.0022, 0.8351, 0.0147], ["C", 0.0006, 0.3362, 0.0145], ["Si", 0.1667, 0.6676, 0.0559], ["Si", 0.3336, 0.0012, 0.0562], ["Si", 0.1673, 0.1675, 0.056], ["Si", 0.333, 0.5, 0.0562], ["Si", 0.5003, 0.8345, 0.0562], ["Si", 0.5009, 0.3345, 0.0561], ["Si", 0.6677, 0.6674, 0.0563], ["Si", 0.8333, 0.0002, 0.0565], ["Si", 0.667, 0.1678, 0.0557], ["Si", 0.834, 0.5005, 0.0562], ["Si", 0.0001, 0.8333, 0.0568], ["Si", 0.0001, 0.334, 0.0565], ["C", 0.1667, 0.5, 0.0704], ["C", 0.3333, 0.8333, 0.0704], ["C", 0.1667, 1.0, 0.0704], ["C", 0.3333, 0.3333, 0.0704], ["C", 0.5, 0.6667, 0.0704], ["C", 0.5, 0.1667, 0.0704], ["C", 0.6667, 0.5, 0.0704], ["C", 0.8333, 0.8333, 0.0704], ["C", 0.6667, 1.0, 0.0704], ["C", 0.8333, 0.3333, 0.0704], ["C", 0.0, 0.6667, 0.0704], ["C", 0.0, 0.1667, 0.0704], ["Si", 0.1667, 0.5, 0.1128], ["Si", 0.3333, 0.8333, 0.1128], ["Si", 0.1667, 1.0, 0.1128], ["Si", 0.3333, 0.3333, 0.1128], ["Si", 0.5, 0.6667, 0.1128], ["Si", 0.5, 0.1667, 0.1128], ["Si", 0.6667, 0.5, 0.1128], ["Si", 0.8333, 0.8333, 0.1128], ["Si", 0.6667, 1.0, 0.1128], ["Si", 0.8333, 0.3333, 0.1128], ["Si", 0.0, 0.6667, 0.1128], ["Si", 0.0, 0.1667, 0.1128], ["C", 0.1667, 0.6667, 0.127], ["C", 0.3333, 0.0, 0.127], ["C", 0.1667, 0.1667, 0.127], ["C", 0.3333, 0.5, 0.127], ["C", 0.5, 0.8333, 0.127], ["C", 0.5, 0.3333, 0.127], ["C", 0.6667, 0.6667, 0.127], ["C", 0.8333, 0.0, 0.127], ["C", 0.6667, 0.1667, 0.127], ["C", 0.8333, 0.5, 0.127], ["C", 0.0, 0.8333, 0.127], ["C", 0.0, 0.3333, 0.127], ["Si", 0.1667, 0.6667, 0.1693], ["Si", 0.3333, 0.0, 0.1693], ["Si", 0.1667, 0.1667, 0.1693], ["Si", 0.3333, 0.5, 0.1693], ["Si", 0.5, 0.8333, 0.1693], ["Si", 0.5, 0.3333, 0.1693], ["Si", 0.6667, 0.6667, 0.1693], ["Si", 0.8333, 0.0, 0.1693], ["Si", 0.6667, 0.1667, 0.1693], ["Si", 0.8333, 0.5, 0.1693], ["Si", 0.0, 0.8333, 0.1693], ["Si", 0.0, 0.3333, 0.1693], ["C", 1.0, 0.5, 0.1832], ["C", 0.1667, 0.8333, 0.1832], ["C", 0.0, 0.0, 0.1832], ["C", 0.1667, 0.3333, 0.1832], ["C", 0.3333, 0.6667, 0.1832], ["C", 0.3333, 0.1667, 0.1832], ["C", 0.5, 0.5, 0.1832], ["C", 0.6667, 0.8333, 0.1832], ["C", 0.5, 1.0, 0.1832], ["C", 0.6667, 0.3333, 0.1832], ["C", 0.8333, 0.6667, 0.1832], ["C", 0.8333, 0.1667, 0.1832], ["Si", 1.0, 0.5, 0.2257], ["Si", 0.1667, 0.8333, 0.2257], ["Si", 0.0, 0.0, 0.2257], ["Si", 0.1667, 0.3333, 0.2257], ["Si", 0.3333, 0.6667, 0.2257], ["Si", 0.3333, 0.1667, 0.2257], ["Si", 0.5, 0.5, 0.2257], ["Si", 0.6667, 0.8333, 0.2257], ["Si", 0.5, 1.0, 0.2257], ["Si", 0.6667, 0.3333, 0.2257], ["Si", 0.8333, 0.6667, 0.2257], ["Si", 0.8333, 0.1667, 0.2257], ["C", 0.1667, 0.6667, 0.2398], ["C", 0.3333, 0.0, 0.2398], ["C", 0.1667, 0.1667, 0.2398], ["C", 0.3333, 0.5, 0.2398], ["C", 0.5, 0.8333, 0.2398], ["C", 0.5, 0.3333, 0.2398], ["C", 0.6667, 0.6667, 0.2398], ["C", 0.8333, 0.0, 0.2398], ["C", 0.6667, 0.1667, 0.2398], ["C", 0.8333, 0.5, 0.2398], ["C", 0.0, 0.8333, 0.2398], ["C", 0.0, 0.3333, 0.2398], ["H", 0.1667, 0.6667, 0.2638], ["H", 0.3333, 0.0, 0.2638], ["H", 0.1667, 0.1667, 0.2638], ["H", 0.3333, 0.5, 0.2638], ["H", 0.5, 0.8333, 0.2638], ["H", 0.5, 0.3333, 0.2638], ["H", 0.6667, 0.6667, 0.2638], ["H", 0.8333, 0.0, 0.2638], ["H", 0.6667, 0.1667, 0.2638], ["H", 0.8333, 0.5, 0.2638], ["H", 0.0, 0.8333, 0.2638], ["H", 0.0, 0.3333, 0.2638], ["O", 0.3064, 0.0211, 0.8225], ["Al", 0.1768, 0.183, 0.667], ["Zr", 0.9177, 0.6401, 0.7488], ["Al", 0.0077, 0.8388, 0.939], ["O", 0.919, 0.2308, 0.7923], ["O", 0.6872, 0.365, 0.6527], ["O", 0.7197, 0.6081, 0.8466], ["O", 0.6807, 0.0511, 0.7551], ["O", 0.1639, 0.6752, 0.6901], ["O", 0.6166, 0.809, 0.8587], ["Al", 0.3123, 0.8487, 0.6778], ["Al", 0.9895, 0.1379, 0.9493], ["Zr", 0.0551, 0.0676, 0.8825], ["O", 0.0147, 0.1998, 0.9129], ["O", 0.333, 0.9562, 0.7108], ["O", 0.6897, 0.5711, 0.7567], ["O", 0.1287, 0.3495, 0.7493], ["O", 0.401, 0.506, 0.8523], ["O", 0.5267, 0.514, 0.6508], ["Al", 0.5753, 0.6477, 0.8393], ["O", 0.7312, 0.3328, 0.8516], ["O", 0.1546, 0.9973, 0.9151], ["O", 0.0966, 0.7407, 0.8682], ["O", 0.8711, 0.3622, 0.9159], ["O", 0.9938, 0.4871, 0.9622], ["Al", 0.176, 0.6904, 0.8976], ["O", 0.0914, 0.5966, 0.753], ["O", 0.0762, 0.4458, 0.8419], ["O", 0.3896, 0.9067, 0.7735], ["O", 0.3438, 0.6687, 0.9639], ["O", 0.7933, 0.1552, 0.6519], ["Al", 0.024, 0.425, 0.7378], ["O", 0.4719, 0.9782, 0.6497], ["O", 0.5095, 0.528, 0.9629], ["O", 0.6056, 0.3512, 0.7067], ["Zr", 0.3437, 0.0132, 0.9332], ["O", 0.571, 0.6825, 0.8005], ["O", 0.6157, 0.2373, 0.7872], ["Al", 0.041, 0.3862, 0.9313], ["O", 0.8458, 0.6642, 0.6529], ["O", 0.7172, 0.4926, 0.9093], ["O", 0.484, 0.8359, 0.692], ["O", 0.0067, 0.3806, 0.6993], ["O", 0.9947, 0.9876, 0.9638], ["O", 0.8494, 0.1604, 0.9636], ["Zr", 0.5483, 0.3445, 0.7479], ["Al", 0.2047, 0.742, 0.7792], ["Al", 0.554, 0.6215, 0.762], ["O", 0.299, 0.5064, 0.6984], ["O", 0.1636, 0.2756, 0.8109], ["Al", 0.6887, 0.5181, 0.6784], ["O", 0.3128, 0.6689, 0.7994], ["O", 0.0648, 0.0681, 0.7589], ["O", 0.3734, 0.1438, 0.7583], ["O", 0.4812, 0.3657, 0.8129], ["O", 0.5131, 0.7593, 0.7516], ["O", 0.0067, 0.8991, 0.8517], ["Al", 0.4835, 0.8349, 0.8845], ["O", 0.6062, 0.9679, 0.8135], ["Zr", 0.5077, 0.9427, 0.7322], ["O", 0.3201, 0.6467, 0.6493], ["Zr", 0.8891, 0.7023, 0.8797], ["Al", 0.7637, 0.213, 0.7732], ["O", 0.6504, 0.8462, 0.6509], ["Zr", 0.694, 0.2472, 0.8912], ["O", 0.1639, 0.8362, 0.6519], ["O", 0.1666, 0.8635, 0.9629], ["O", 0.3159, 0.6911, 0.8658], ["O", 0.006, 0.6707, 0.9182], ["O", 0.1335, 0.3193, 0.9621], ["O", 0.4986, 0.1951, 0.9094], ["Al", 0.3235, 0.3302, 0.8335], ["Al", 0.4977, 0.8084, 0.7921], ["O", 0.6863, 0.3765, 0.9622], ["Zr", 0.5117, 0.3795, 0.9306], ["Al", 0.2639, 0.3672, 0.7241], ["Al", 0.0694, 0.2118, 0.7767], ["O", 0.888, 0.84, 0.9077], ["O", 0.4827, 0.0057, 0.963], ["Al", 0.1532, 0.5108, 0.6743], ["O", 0.8612, 0.545, 0.7001], ["O", 0.4206, 0.4404, 0.7474], ["Al", 0.0069, 0.2739, 0.829], ["O", 0.9999, 0.4922, 0.6502], ["O", 0.2249, 0.2077, 0.8628], ["Zr", 0.4957, 0.653, 0.6801], ["O", 0.1308, 0.7259, 0.8155], ["O", 0.6553, 0.107, 0.6997], ["O", 0.0132, 0.8168, 0.7106], ["O", 0.4825, 0.6995, 0.9088], ["Al", 0.5002, 0.6877, 0.9473], ["O", 0.3432, 0.8581, 0.907], ["O", 0.3232, 0.1795, 0.65], ["Al", 0.0094, 0.7018, 0.6797], ["Al", 0.1501, 0.8729, 0.837], ["Zr", 0.7938, 0.3176, 0.6892], ["Al", 0.3389, 0.5376, 0.8892], ["Al", 0.854, 0.5098, 0.939], ["O", 0.6197, 0.0315, 0.8787], ["Al", 0.203, 0.6209, 0.8326], ["O", 0.3615, 0.1947, 0.9616], ["O", 0.6562, 0.8274, 0.9635], ["O", 0.8554, 0.5346, 0.7905], ["Zr", 0.1664, 0.994, 0.7339], ["O", 0.0976, 0.8255, 0.7648], ["O", 0.866, 0.6766, 0.9626], ["Al", 0.7042, 0.993, 0.8462], ["O", 0.8955, 0.1145, 0.8507], ["O", 0.3815, 0.4172, 0.909], ["O", 0.0203, 0.0327, 0.6517], ["O", 0.2128, 0.1998, 0.7059], ["Al", 0.632, 0.9944, 0.6683], ["O", 0.6396, 0.6293, 0.7003], ["O", 0.832, 0.3465, 0.7431], ["Al", 0.4204, 0.0772, 0.7918], ["O", 0.1648, 0.3367, 0.6511], ["O", 0.1758, 0.5236, 0.9083], ["Zr", 0.6951, 0.4366, 0.8186]]}, "structure_after_r2scan": {"lattice_angstrom": [[9.228, 5.328, 0.0], [-9.228, 5.328, 0.0], [0.0, 0.0, 44.63]], "sites_fractional": [["Si", 0.0003, 0.5006, 0.6139], ["Si", 0.1664, 0.8338, 0.6143], ["Si", 0.003, 0.0055, 0.6158], ["Si", 0.1656, 0.3335, 0.6138], ["Si", 0.3311, 0.6625, 0.6126], ["Si", 0.3327, 0.1692, 0.6141], ["Si", 0.5028, 0.4987, 0.6132], ["Si", 0.6661, 0.8339, 0.6136], ["Si", 0.492, 0.9957, 0.6131], ["Si", 0.6692, 0.3369, 0.616], ["Si", 0.837, 0.6673, 0.6153], ["Si", 0.8272, 0.1644, 0.6155], ["C", 0.1665, 0.6672, 0.5996], ["C", 0.3302, 0.0004, 0.6], ["C", 0.1665, 0.1688, 0.5994], ["C", 0.3341, 0.4979, 0.5996], ["C", 0.4982, 0.8316, 0.5994], ["C", 0.5027, 0.333, 0.6003], ["C", 0.6698, 0.6684, 0.6006], ["C", 0.8334, 0.0012, 0.6011], ["C", 0.6625, 0.1663, 0.6012], ["C", 0.834, 0.5006, 0.6003], ["C", 0.0003, 0.8356, 0.6014], ["C", 0.9966, 0.3313, 0.601], ["Si", 0.1665, 0.6669, 0.5575], ["Si", 0.3325, 0.9999, 0.5577], ["Si", 0.1664, 0.1671, 0.5576], ["Si", 0.3334, 0.4991, 0.5575], ["Si", 0.4995, 0.8328, 0.5574], ["Si", 0.5008, 0.333, 0.5579], ["Si", 0.6678, 0.6673, 0.5579], ["Si", 0.8337, 0.0005, 0.5582], ["Si", 0.6658, 0.167, 0.5582], ["Si", 0.8332, 0.4999, 0.5579], ["Si", 0.9999, 0.8338, 0.5583], ["Si", 0.9989, 0.3322, 0.5581], ["C", 0.1667, 0.5, 0.5436], ["C", 0.3333, 0.8333, 0.5436], ["C", 0.1667, 1.0, 0.5436], ["C", 0.3333, 0.3333, 0.5436], ["C", 0.5, 0.6667, 0.5436], ["C", 0.5, 0.1667, 0.5436], ["C", 0.6667, 0.5, 0.5436], ["C", 0.8333, 0.8333, 0.5436], ["C", 0.6667, 1.0, 0.5436], ["C", 0.8333, 0.3333, 0.5436], ["C", 0.0, 0.6667, 0.5436], ["C", 0.0, 0.1667, 0.5436], ["Si", 0.1667, 0.5, 0.5012], ["Si", 0.3333, 0.8333, 0.5012], ["Si", 0.1667, 1.0, 0.5012], ["Si", 0.3333, 0.3333, 0.5012], ["Si", 0.5, 0.6667, 0.5012], ["Si", 0.5, 0.1667, 0.5012], ["Si", 0.6667, 0.5, 0.5012], ["Si", 0.8333, 0.8333, 0.5012], ["Si", 0.6667, 1.0, 0.5012], ["Si", 0.8333, 0.3333, 0.5012], ["Si", 0.0, 0.6667, 0.5012], ["Si", 0.0, 0.1667, 0.5012], ["C", 0.1667, 0.6667, 0.4871], ["C", 0.3333, 0.0, 0.4871], ["C", 0.1667, 0.1667, 0.4871], ["C", 0.3333, 0.5, 0.4871], ["C", 0.5, 0.8333, 0.4871], ["C", 0.5, 0.3333, 0.4871], ["C", 0.6667, 0.6667, 0.4871], ["C", 0.8333, 0.0, 0.4871], ["C", 0.6667, 0.1667, 0.4871], ["C", 0.8333, 0.5, 0.4871], ["C", 0.0, 0.8333, 0.4871], ["C", 0.0, 0.3333, 0.4871], ["Si", 0.1667, 0.6667, 0.4448], ["Si", 0.3333, 0.0, 0.4448], ["Si", 0.1667, 0.1667, 0.4448], ["Si", 0.3333, 0.5, 0.4448], ["Si", 0.5, 0.8333, 0.4448], ["Si", 0.5, 0.3333, 0.4448], ["Si", 0.6667, 0.6667, 0.4448], ["Si", 0.8333, 0.0, 0.4448], ["Si", 0.6667, 0.1667, 0.4448], ["Si", 0.8333, 0.5, 0.4448], ["Si", 0.0, 0.8333, 0.4448], ["Si", 0.0, 0.3333, 0.4448], ["C", 1.0, 0.5, 0.4308], ["C", 0.1667, 0.8333, 0.4308], ["C", 0.0, 0.0, 0.4308], ["C", 0.1667, 0.3333, 0.4308], ["C", 0.3333, 0.6667, 0.4308], ["C", 0.3333, 0.1667, 0.4308], ["C", 0.5, 0.5, 0.4308], ["C", 0.6667, 0.8333, 0.4308], ["C", 0.5, 1.0, 0.4308], ["C", 0.6667, 0.3333, 0.4308], ["C", 0.8333, 0.6667, 0.4308], ["C", 0.8333, 0.1667, 0.4308], ["Si", 1.0, 0.5, 0.3884], ["Si", 0.1667, 0.8333, 0.3884], ["Si", 0.0, 0.0, 0.3884], ["Si", 0.1667, 0.3333, 0.3884], ["Si", 0.3333, 0.6667, 0.3884], ["Si", 0.3333, 0.1667, 0.3884], ["Si", 0.5, 0.5, 0.3884], ["Si", 0.6667, 0.8333, 0.3884], ["Si", 0.5, 1.0, 0.3884], ["Si", 0.6667, 0.3333, 0.3884], ["Si", 0.8333, 0.6667, 0.3884], ["Si", 0.8333, 0.1667, 0.3884], ["C", 0.1667, 0.6667, 0.3742], ["C", 0.3333, 0.0, 0.3742], ["C", 0.1667, 0.1667, 0.3742], ["C", 0.3333, 0.5, 0.3742], ["C", 0.5, 0.8333, 0.3742], ["C", 0.5, 0.3333, 0.3742], ["C", 0.6667, 0.6667, 0.3742], ["C", 0.8333, 0.0, 0.3742], ["C", 0.6667, 0.1667, 0.3742], ["C", 0.8333, 0.5, 0.3742], ["C", 0.0, 0.8333, 0.3742], ["C", 0.0, 0.3333, 0.3742], ["H", 0.1667, 0.6667, 0.3503], ["H", 0.3333, 0.0, 0.3503], ["H", 0.1667, 0.1667, 0.3503], ["H", 0.3333, 0.5, 0.3503], ["H", 0.5, 0.8333, 0.3503], ["H", 0.5, 0.3333, 0.3503], ["H", 0.6667, 0.6667, 0.3503], ["H", 0.8333, 0.0, 0.3503], ["H", 0.6667, 0.1667, 0.3503], ["H", 0.8333, 0.5, 0.3503], ["H", 0.0, 0.8333, 0.3503], ["H", 0.0, 0.3333, 0.3503], ["Si", 0.0011, 0.4984, 0.0004], ["Si", 0.1689, 0.837, 0.0002], ["Si", 0.9989, 0.9935, 0.0015], ["Si", 0.1615, 0.3313, 0.9991], ["Si", 0.3343, 0.6672, 0.9999], ["Si", 0.3396, 0.1706, 0.9984], ["Si", 0.5024, 0.5029, 0.0003], ["Si", 0.6659, 0.8325, 0.9996], ["Si", 0.4986, 0.9987, 0.9993], ["Si", 0.6716, 0.3392, 0.9992], ["Si", 0.8385, 0.6668, 0.9999], ["Si", 0.8325, 0.1641, 1.0], ["C", 0.1675, 0.668, 0.0131], ["C", 0.3346, 0.0028, 0.014], ["C", 0.168, 0.1664, 0.0123], ["C", 0.3314, 0.4971, 0.0134], ["C", 0.5006, 0.8341, 0.0143], ["C", 0.5029, 0.3362, 0.0134], ["C", 0.6703, 0.6673, 0.0137], ["C", 0.8335, 0.998, 0.0142], ["C", 0.667, 0.168, 0.0125], ["C", 0.8366, 0.5011, 0.0144], ["C", 0.0015, 0.8319, 0.0149], ["C", 0.9991, 0.3323, 0.0145], ["Si", 0.1669, 0.6671, 0.056], ["Si", 0.3335, 0.0006, 0.0562], ["Si", 0.1673, 0.1669, 0.0558], ["Si", 0.3325, 0.4989, 0.056], ["Si", 0.5001, 0.8336, 0.0562], ["Si", 0.5005, 0.3337, 0.0561], ["Si", 0.6675, 0.6667, 0.0561], ["Si", 0.8328, 0.9992, 0.0564], ["Si", 0.6667, 0.167, 0.0557], ["Si", 0.8337, 0.5001, 0.0565], ["Si", 1.0, 0.8328, 0.0568], ["Si", 0.9998, 0.3331, 0.0565], ["C", 0.1667, 0.5, 0.0704], ["C", 0.3333, 0.8333, 0.0704], ["C", 0.1667, 1.0, 0.0704], ["C", 0.3333, 0.3333, 0.0704], ["C", 0.5, 0.6667, 0.0704], ["C", 0.5, 0.1667, 0.0704], ["C", 0.6667, 0.5, 0.0704], ["C", 0.8333, 0.8333, 0.0704], ["C", 0.6667, 1.0, 0.0704], ["C", 0.8333, 0.3333, 0.0704], ["C", 0.0, 0.6667, 0.0704], ["C", 0.0, 0.1667, 0.0704], ["Si", 0.1667, 0.5, 0.1128], ["Si", 0.3333, 0.8333, 0.1128], ["Si", 0.1667, 1.0, 0.1128], ["Si", 0.3333, 0.3333, 0.1128], ["Si", 0.5, 0.6667, 0.1128], ["Si", 0.5, 0.1667, 0.1128], ["Si", 0.6667, 0.5, 0.1128], ["Si", 0.8333, 0.8333, 0.1128], ["Si", 0.6667, 1.0, 0.1128], ["Si", 0.8333, 0.3333, 0.1128], ["Si", 0.0, 0.6667, 0.1128], ["Si", 0.0, 0.1667, 0.1128], ["C", 0.1667, 0.6667, 0.127], ["C", 0.3333, 0.0, 0.127], ["C", 0.1667, 0.1667, 0.127], ["C", 0.3333, 0.5, 0.127], ["C", 0.5, 0.8333, 0.127], ["C", 0.5, 0.3333, 0.127], ["C", 0.6667, 0.6667, 0.127], ["C", 0.8333, 0.0, 0.127], ["C", 0.6667, 0.1667, 0.127], ["C", 0.8333, 0.5, 0.127], ["C", 0.0, 0.8333, 0.127], ["C", 0.0, 0.3333, 0.127], ["Si", 0.1667, 0.6667, 0.1693], ["Si", 0.3333, 0.0, 0.1693], ["Si", 0.1667, 0.1667, 0.1693], ["Si", 0.3333, 0.5, 0.1693], ["Si", 0.5, 0.8333, 0.1693], ["Si", 0.5, 0.3333, 0.1693], ["Si", 0.6667, 0.6667, 0.1693], ["Si", 0.8333, 0.0, 0.1693], ["Si", 0.6667, 0.1667, 0.1693], ["Si", 0.8333, 0.5, 0.1693], ["Si", 0.0, 0.8333, 0.1693], ["Si", 0.0, 0.3333, 0.1693], ["C", 1.0, 0.5, 0.1832], ["C", 0.1667, 0.8333, 0.1832], ["C", 0.0, 0.0, 0.1832], ["C", 0.1667, 0.3333, 0.1832], ["C", 0.3333, 0.6667, 0.1832], ["C", 0.3333, 0.1667, 0.1832], ["C", 0.5, 0.5, 0.1832], ["C", 0.6667, 0.8333, 0.1832], ["C", 0.5, 1.0, 0.1832], ["C", 0.6667, 0.3333, 0.1832], ["C", 0.8333, 0.6667, 0.1832], ["C", 0.8333, 0.1667, 0.1832], ["Si", 1.0, 0.5, 0.2257], ["Si", 0.1667, 0.8333, 0.2257], ["Si", 0.0, 0.0, 0.2257], ["Si", 0.1667, 0.3333, 0.2257], ["Si", 0.3333, 0.6667, 0.2257], ["Si", 0.3333, 0.1667, 0.2257], ["Si", 0.5, 0.5, 0.2257], ["Si", 0.6667, 0.8333, 0.2257], ["Si", 0.5, 1.0, 0.2257], ["Si", 0.6667, 0.3333, 0.2257], ["Si", 0.8333, 0.6667, 0.2257], ["Si", 0.8333, 0.1667, 0.2257], ["C", 0.1667, 0.6667, 0.2398], ["C", 0.3333, 0.0, 0.2398], ["C", 0.1667, 0.1667, 0.2398], ["C", 0.3333, 0.5, 0.2398], ["C", 0.5, 0.8333, 0.2398], ["C", 0.5, 0.3333, 0.2398], ["C", 0.6667, 0.6667, 0.2398], ["C", 0.8333, 0.0, 0.2398], ["C", 0.6667, 0.1667, 0.2398], ["C", 0.8333, 0.5, 0.2398], ["C", 0.0, 0.8333, 0.2398], ["C", 0.0, 0.3333, 0.2398], ["H", 0.1667, 0.6667, 0.2638], ["H", 0.3333, 0.0, 0.2638], ["H", 0.1667, 0.1667, 0.2638], ["H", 0.3333, 0.5, 0.2638], ["H", 0.5, 0.8333, 0.2638], ["H", 0.5, 0.3333, 0.2638], ["H", 0.6667, 0.6667, 0.2638], ["H", 0.8333, 0.0, 0.2638], ["H", 0.6667, 0.1667, 0.2638], ["H", 0.8333, 0.5, 0.2638], ["H", 0.0, 0.8333, 0.2638], ["H", 0.0, 0.3333, 0.2638], ["O", 0.2915, 0.9869, 0.8217], ["Al", 0.1787, 0.1809, 0.667], ["Zr", 0.9242, 0.6564, 0.7424], ["Al", 0.0075, 0.829, 0.9393], ["O", 0.9174, 0.2076, 0.7921], ["O", 0.6865, 0.3576, 0.6536], ["O", 0.7112, 0.5749, 0.8468], ["O", 0.6758, 0.0181, 0.7564], ["O", 0.1722, 0.6676, 0.6913], ["O", 0.6122, 0.778, 0.8591], ["Al", 0.3178, 0.838, 0.6772], ["Al", 0.9791, 0.1251, 0.9487], ["Zr", 0.0427, 0.041, 0.8829], ["O", 0.9967, 0.1679, 0.9117], ["O", 0.3384, 0.948, 0.7099], ["O", 0.7215, 0.6136, 0.7525], ["O", 0.1382, 0.3438, 0.75], ["O", 0.3945, 0.4811, 0.8527], ["O", 0.5229, 0.5058, 0.6497], ["Al", 0.5695, 0.6189, 0.8389], ["O", 0.7286, 0.2956, 0.8551], ["O", 0.1536, 0.9806, 0.9151], ["O", 0.0848, 0.7089, 0.867], ["O", 0.8695, 0.3536, 0.9178], ["O", 0.9929, 0.4852, 0.9633], ["Al", 0.1715, 0.673, 0.8972], ["O", 0.0684, 0.5755, 0.7538], ["O", 0.0623, 0.4204, 0.8418], ["O", 0.38, 0.8821, 0.7732], ["O", 0.3417, 0.66, 0.964], ["O", 0.7934, 0.1496, 0.6524], ["Al", 0.0207, 0.4073, 0.7385], ["O", 0.4757, 0.9724, 0.6501], ["O", 0.5063, 0.5172, 0.9627], ["O", 0.6225, 0.3429, 0.7111], ["Zr", 0.3427, 0.9982, 0.9329], ["O", 0.5591, 0.6548, 0.8004], ["O", 0.6076, 0.1931, 0.7905], ["Al", 0.039, 0.3864, 0.9345], ["O", 0.8483, 0.6574, 0.6524], ["O", 0.719, 0.4975, 0.9111], ["O", 0.4866, 0.8244, 0.6919], ["O", 0.0085, 0.3735, 0.6993], ["O", 0.9917, 0.9797, 0.9638], ["O", 0.8439, 0.1536, 0.9636], ["Zr", 0.5805, 0.3435, 0.7533], ["Al", 0.1914, 0.7212, 0.7787], ["Al", 0.5629, 0.616, 0.7612], ["O", 0.3048, 0.4957, 0.6991], ["O", 0.1594, 0.2557, 0.8116], ["Al", 0.6993, 0.512, 0.6777], ["O", 0.296, 0.6481, 0.8002], ["O", 0.0792, 0.0625, 0.7582], ["O", 0.3889, 0.1368, 0.7582], ["O", 0.4703, 0.3269, 0.8158], ["O", 0.4994, 0.7355, 0.7518], ["O", 0.9929, 0.8709, 0.852], ["Al", 0.4752, 0.8076, 0.884], ["O", 0.5916, 0.9329, 0.8149], ["Zr", 0.5052, 0.9236, 0.7327], ["O", 0.3226, 0.6446, 0.6495], ["Zr", 0.8789, 0.6785, 0.8808], ["Al", 0.7582, 0.1817, 0.7737], ["O", 0.6536, 0.8392, 0.6508], ["Zr", 0.6983, 0.2095, 0.8938], ["O", 0.1688, 0.8266, 0.6515], ["O", 0.166, 0.8561, 0.9633], ["O", 0.3065, 0.6675, 0.8655], ["O", 0.0062, 0.6602, 0.9186], ["O", 0.1246, 0.3095, 0.9616], ["O", 0.5099, 0.182, 0.9107], ["Al", 0.3138, 0.3044, 0.8348], ["Al", 0.4823, 0.7797, 0.7924], ["O", 0.6861, 0.3714, 0.9627], ["Zr", 0.5132, 0.3675, 0.9308], ["Al", 0.2795, 0.3617, 0.7257], ["Al", 0.0736, 0.1999, 0.7763], ["O", 0.8862, 0.825, 0.908], ["O", 0.4809, 0.9945, 0.9631], ["Al", 0.1574, 0.5022, 0.6749], ["O", 0.8685, 0.5387, 0.6994], ["O", 0.4401, 0.4296, 0.7486], ["Al", 0.9995, 0.2485, 0.8292], ["O", 0.0095, 0.5051, 0.6506], ["O", 0.2144, 0.182, 0.8635], ["Zr", 0.4977, 0.6416, 0.6794], ["O", 0.1, 0.6924, 0.8136], ["O", 0.6567, 0.0896, 0.7009], ["O", 0.0231, 0.8106, 0.7083], ["O", 0.4739, 0.6759, 0.909], ["Al", 0.4969, 0.6752, 0.9474], ["O", 0.3385, 0.8401, 0.9065], ["O", 0.3239, 0.1765, 0.65], ["Al", 0.0178, 0.6849, 0.6768], ["Al", 0.1313, 0.8428, 0.8359], ["Zr", 0.7899, 0.2992, 0.6914], ["Al", 0.3314, 0.5136, 0.8896], ["Al", 0.8515, 0.5043, 0.94], ["O", 0.617, 0.9982, 0.8799], ["Al", 0.1837, 0.5982, 0.8329], ["O", 0.363, 0.1846, 0.9614], ["O", 0.6518, 0.8184, 0.9634], ["O", 0.7777, 0.4619, 0.7839], ["Zr", 0.1848, 0.9953, 0.7323], ["O", 0.1044, 0.8222, 0.7628], ["O", 0.8675, 0.6707, 0.9631], ["Al", 0.6972, 0.9606, 0.8463], ["O", 0.8874, 0.0876, 0.8504], ["O", 0.3758, 0.3943, 0.9092], ["O", 0.0221, 0.0313, 0.6518], ["O", 0.2196, 0.1953, 0.7058], ["Al", 0.6337, 0.9838, 0.6685], ["O", 0.6425, 0.617, 0.6983], ["O", 0.8281, 0.3049, 0.7423], ["Al", 0.4125, 0.0508, 0.7918], ["O", 0.1654, 0.3356, 0.6514], ["O", 0.1709, 0.5069, 0.9089], ["Zr", 0.6776, 0.3905, 0.822]]}, "definitions": "The barrier for holes is the channel's valence edge less the insulator's, and that for electrons is the insulator's conduction edge less the channel's. By our own rule, the glass's valence edge passes over one filled level for every 20 anions, which in oxides usually puts it 0.2 to 0.7 eV under the highest, and with nitrogen can put it further. Its conduction edge passes over up to as many empty levels that are spread over fewer than ten atoms.", "run_times": ["r²SCAN and HSE06 on the channel's crystal (8 atoms): 8 s on 16 vCPUs (Intel Xeon).", "melt, quench and vibrations of the glass with PET-MAD, 6 runs (114 atoms): 2,028 to 2,134 s each on 4 vCPUs (AMD EPYC).", "r²SCAN relaxation of the glass in the DFT code, 6 runs (114 atoms): 77 to 222 s each on 16 vCPUs (AMD EPYC, Intel Xeon).", "levels of the glass in the DFT code, once with HSE06 and twice with dielectric-dependent PBE0, 6 runs (114 atoms): 200 to 488 s each on 16 vCPUs (AMD EPYC, Intel Xeon).", "melt and quench of the insulator on the channel with PET-MAD, 10 runs (286 atoms): 795 to 2,167 s each on 16 vCPUs (AMD EPYC, Intel Xeon).", "r²SCAN relaxation of the stack in the DFT code, 10 runs (382 atoms): 193 to 562 s each on 16 vCPUs (AMD EPYC, Intel Xeon)."]}